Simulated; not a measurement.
{"formula": "Na6BaHg2", "space_group": "P4/mmm", "property": "optical response and colour of a metal", "method": {"name": "r²SCAN", "program": "dft", "known_error": "In our tests on 21 metals, its reflectance near 633 nm missed the measured one by 4 percentage points in the median, but by 19 to 28 in copper, TiN and AuAl₂, and in an earlier test by 38 in VN."}, "notes": ["The spectrum is that of independent particles, without local fields or spin–orbit coupling. The free electrons' damping isn't calculated, but taken as 0.1 eV. The transitions between bands are smeared by 0.1 eV, and their lifetimes, which would smooth peaks and dips, are left out.", "A reflectance is a flat surface's at normal incidence, and the colour is that of its mirror reflection in daylight. They and ε are means over polarisations. The film is free-standing and has that mean ε, and the sunlight is AM1.5G. The sphere is far smaller than the wavelength, and a value for a range is a mean over photon energy.", "The lowest plasmon is taken as the first energy at which ε₁ rises through zero with an ε₂ under 2, or under 5 if that zero is sharp. The strongest peak of energy loss can lie far higher."], "values": {"unscreened_plasma_energy_of_free_electrons_eV": 3.79, "least_unscreened_plasma_energy_over_polarisations_eV": 3.49, "polarisation_of_plasmon_and_onset": "along c", "lowest_plasmon_eV": 6.8, "interband_onset_eV": null, "reflectance_percent": {"450 nm": 80, "550 nm": 84, "633 nm": 88, "650 nm": 88}, "permittivity_at_633_nm": {"ε1": -11, "ε2": 2.6}, "interband_ε2": {"0.5 eV": 98, "0.75 eV": 46, "1 eV": 31, "1.25 eV": 14, "1.5 eV": 6.9, "2 eV": 2.3, "3 eV": 0.99, "5 eV": 1.4}, "plasmonic_quality_−ε1/ε2_at_633_nm": 4.0, "colour_CIELAB": {"L*": 94, "a*": 0, "b*": 3, "C*": 3}, "sunlight_absorbed_by_an_opaque_piece_percent": 16, "daylight_through_a_10_nm_film_percent": 67, "width_of_hyperbolic_range_eV": 0.0, "absorption_of_a_small_sphere_in_water_um2_per_um3": {"400 to 700 nm": 102, "700 to 1350 nm": 2.8}, "mean_interband_ε2_from_800_to_2500_nm": 33}, "structure": {"cell": {"a": 4.854, "c": 13.052}, "sites": [["Na", "1a", 0, 0, 0], ["Na", "1c", 0.5, 0.5, 0], ["Na", "4i", 0, 0.5, 0.2294], ["Ba", "1b", 0, 0, 0.5], ["Hg", "2h", 0.5, 0.5, 0.3852]], "relaxed_in": "r²SCAN", "starting_structure": "a calculated one from the Alexandria database"}, "ground_state": {"method": "r²SCAN", "program": "dft", "energy_above_hull_meV_per_atom": 19, "magnetic_order": "none"}, "notes_on_the_results": {"notes": ["The free electrons' plasma energy is 3.79 eV (3.5 across c and 4.3 along c). The plasmon is given for light polarised along c, where the crystal conducts best. With the transitions between bands, the lowest plasmon lies at 6.80 eV, where that polarisation's ε₁ rises through zero and ε₂, with the free electrons' part, is 0.52. By axis, the lowest plasmons are: 5.22 eV across c and 6.80 eV along c.", "Up to 8 eV, the mean ε₂ of the transitions between bands has a local peak of 1.6 at 4.6 eV. For light polarised along c, the ε₂ of the transitions between bands is already over 1 at 0.3 eV, the lowest energy that is looked at, so no onset is given. But it falls under 1 higher up. Counting only energies below 5 eV, it stays there longest from 3.12 eV, and that stretch ends at 3.81 eV. A clear window, in which it stays under 1 just above the plasmon, is looked for only where the plasmon lies under 5 eV.", "At 633 nm, depending on the polarisation, it reflects 86% across c and 91% along c, a contrast of 5 points.", "Between 0.5 and 5 eV, a small sphere of it in water absorbs with its most prominent peak at 3.00 eV, where its cross-section for each volume is 307 μm² per μm³ and ε is −3.4 + 0.89i. The sphere's plasmon needs ε₁ near −3.5 and a small ε₂.", "From 5.23 eV to 6.20 eV, ε₁ is negative for one polarisation and positive for another, and that is the widest of several such stretches. But to count as hyperbolic it has to be larger in size than ε₂ in both, and no such range is 0.05 eV wide. Within that stretch it comes nearest at 6.00 eV, where ε is 0.25 + 1.4i across c and −0.25 + 0.74i along c."]}, "run_times": {"this_property": ["r²SCAN single point with independent-particle optics (9 atoms, 196 k-points, 98-point k-mesh for the optics, 141 bands, k·p interpolation between the k-points): 92 s on 4 vCPUs (Intel Xeon)."]}}